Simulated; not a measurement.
{"formula": "NaErP2S6", "space_group": "P-1", "property": "Bader charges", "method": {"name": "r²SCAN, with Bader's analysis of the density", "program": "our DFT code", "known_error": "In our tests on ten compounds of lanthanides with 4f in the core, our DFT code's charge on the lanthanide was 0.03 to 0.08 e higher than VASP's, and no other element's differed by more."}, "notes": ["Sites are numbered by element in the order of the structure's list, and are given only where an element's atoms differ by 0.05 e or more.", "A Bader charge is not an oxidation state: in a salt it's usually smaller, and in an alloy it also counts how the atoms share the space.", "Our own script averages the atoms' charges, and gives any maximum of the density on a bond between two like atoms of a non-metal or metalloid to those atoms.", "The remaining notes are on the crystal's structure and ground state.", "Er is calculated as trivalent, with its 4f electrons held in the core, so their moment and levels are left out. Its PAW file is pslibrary's, regenerated with an added f projector that was set by agreement with VASP.", "The gap in r²SCAN is usually too narrow, but the 4f levels that are left out, above all Pr's and Tb's, can really lie inside a wide gap, and make the real one narrower still."], "structure": {"cell": {"a": 6.901, "b": 7.11, "c": 9.154, "alpha": 86.94, "beta": 88.1, "gamma": 87.94}, "sites": [["Na", "2i", 0.032, 0.1039, 0.2235], ["Er", "2i", 0.4754, 0.6189, 0.2469], ["P", "2i", 0.1498, 0.5386, 0.5268], ["P", "2i", 0.4339, 0.8922, 0.9351], ["S", "2i", 0.1532, 0.5325, 0.7479], ["S", "2i", 0.1987, 0.7903, 0.4256], ["S", "2i", 0.2054, 0.7984, 0.0596], ["S", "2i", 0.3337, 0.3362, 0.4474], ["S", "2i", 0.3573, 0.3188, 0.0614], ["S", "2i", 0.3715, 0.0219, 0.7412]], "relaxed_in": "r²SCAN", "starting_structure": "a calculated one from the Materials Project"}, "values": {"mean_charges_e": {"Na": 0.89, "Er": 2.0, "P": 1.38, "S": -0.94}, "charges_of_unlike_sites_e": {"P1": 1.41, "P2": 1.34, "S1": -0.94, "S2": -0.98, "S3": -0.94, "S4": -0.92, "S5": -0.94, "S6": -0.92}, "mean_basin_volumes_Å3": {"Na": 10.2, "Er": 15.1, "P": 10.6, "S": 29.6}}, "ground_state": {"method": "r²SCAN", "program": "our DFT code", "energy_above_hull_meV_per_atom": 0, "magnetic_order_without_4f_moments": "none"}, "run_times": {"this_property": ["Our DFT code, r²SCAN single point with Bader charges (20 atoms, 96 k-points): 24 s on 16 vCPUs (AMD EPYC)."]}}